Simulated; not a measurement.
{"formula": "Hf2Au", "space_group": "I4/mmm", "property": "relaxed structure and ground state", "method": {"name": "vdW-DF3-opt2", "program": "VASP 6.6.1", "in_general": "The crystal is relaxed with density functional theory in VASP, a plane-wave PAW code, using vdW-DF3-opt2, a nonlocal van der Waals functional, with spin. DFT starts from a learned potential's guess (PET-MAD or PET-OMat) where that lies near the starting structure, and from the starting structure too where the guess goes far. A few collinear magnetic orders are tried wherever a moment survives, and the relaxation keeps the starting symmetry unless such an order lowers it. All this is at 0 K, for perfectly ordered crystals, without zero-point energy, spin–orbit coupling or a Hubbard U. VASP gives the energies, forces and stresses, and our own optimiser moves the atoms and the cell, with the stress corrected for the finite cutoff."}, "structure": {"cell": {"a": 3.224, "c": 11.577}, "sites": [["Hf", "4e", 0, 0, 0.3376], ["Au", "2a", 0, 0, 0]], "relaxed_in": "vdW-DF3-opt2", "starting_structure": "a measured one from the Crystallography Open Database", "before_relaxation": {"space_group": "I4/mmm", "cell": {"a": 3.231, "c": 11.606}, "sites": [["Hf", "4e", 0, 0, 0.34], ["Au", "2a", 0, 0, 0]]}}, "values": {"volume_Å3_per_atom": 20.05, "density_g_per_cm3": 15.29, "formation_energy_eV_per_atom": -0.456, "band_gap_eV": 0.0, "magnetic_order": "none"}, "measured": ["Measured at an unlisted temperature: a = 3.231 Å and c = 11.606 Å (Transactions of the Metallurgical Society of AIME 224, 195, 1962; COD 1510176). The relaxed volume is 0.7% smaller. In the measured cell, the relaxed fractional coordinates put every atom within 0.03 Å of its measured place."], "notes_on_the_results": {"notes": ["Relaxed Hf₂Au: space group I4/mmm, 3 atoms in the primitive cell, 20.05 Å³ per atom, 15.29 g/cm³", "Neighbours: Hf has 4 Au at 2.95 Å and 9 Hf (4 at 3.05, 4 at 3.22 and 1 at 3.76 Å). Au has 8 Hf at 2.95 Å and 4 Au at 3.22 Å [cuboctahedron].", "Formation energy: −0.456 eV per atom, from hcp Hf (space group P6_3/mmc) and fcc Au (space group Fm-3m).", "Magnetism: no moments. No lower state came from starting with parallel spins.", "Band gap (vdW-DF3-opt2): none, so it is a metal. The density of states at the Fermi level, averaged over about 0.1 eV, is 0.39 per eV per atom."]}, "run_times": {"this_calculation": ["VASP, vdW-DF3-opt2 single point, 3 runs (3 atoms, light settings): from 19 s (72 k-points, spin-polarised) to 39 s (400 k-points, spin-polarised) on 16 vCPUs, summing to 78 s.", "The learned potential PET-OMat, finite-difference Hessian to precondition DFT's relaxation, 2 runs (3 atoms): 9 to 10 s each on 4 vCPUs (Intel Xeon).", "VASP, vdW-DF3-opt2 relaxation, 2 runs (3 atoms, 3 steps): 60 s (400 k-points) and 2.0 min (1,728 k-points) on 16 vCPUs (Intel Xeon).", "VASP, vdW-DF3-opt2 single point with band energies (3 atoms, 800 k-points, bands at 172 k-points): 52 s on 16 vCPUs (Intel Xeon).", "Together these used 83 vCPU-minutes."]}}